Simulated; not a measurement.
{"formula": "K(F2)2(HF2)", "space_group": "C2/m", "property": "refractive index and optical absorption", "method": {"name": "r²SCAN by independent particles, moved to HSE06's gap, without excitons, local fields, phonons or spin–orbit coupling", "program": "dft", "known_error": "In our tests on 54 crystals with direct gaps over 1.2 eV, it missed the refractive index measured below the gap by 3% on average, while Abbe numbers were about a quarter too high, and absorption near the edge was often only half the measured."}, "notes": ["The onsets rest on HSE06's gap, which is too narrow in such halides, and leave out excitons, which lower a real edge and so take back part of that error. In our tests on five, that gap lay from 1.5 eV under the measured edge of absorption to 0.3 above it.", "Coordinates of k are in the reciprocal axes of the conventional cell.", "The remaining notes are on the crystal's structure and ground state.", "The gap of a halide in r²SCAN is typically 25 to 35% too narrow, by our tests."], "caution": "The crystal's structure or ground state is in some doubt; see the notes after the results.", "values": {"refractive_index_at_long_wavelengths": 1.42, "electronic_permittivity": 2.07, "refractive_index_at_589_nm": 1.45, "refractive_index_at_589_nm_by_polarisation": {"along b": 1.28, "perpendicular to the ab plane": 1.29, "along a": 1.77}, "birefringence_at_long_wavelengths": 0.44, "birefringence_at_589_nm": 0.495, "abbe_number": 25, "onset_of_direct_absorption_at_1_per_μm_eV": 4.96, "onset_above_band_gap_eV": 0.04, "onset_of_direct_absorption_at_10_per_μm_eV": 5.05, "direct_absorption_at_589_nm_per_μm": 0, "efficiency_of_an_ideal_solar_cell_0.5_μm_thick_by_direct_absorption_percent": 0.0}, "structure": {"cell": {"a": 11.621, "b": 4.098, "c": 5.482, "beta": 112.45}, "sites": [["K", "2a", 0, 0, 0], ["H", "2d", 0, 0.5, 0.5], ["F", "4i", 0.1865, 0, 0.698], ["F", "4i", 0.3102, 0, 0.6984], ["F", "4i", 0.4959, 0, 0.2896]], "relaxed_in": "r²SCAN", "starting_structure": "a calculated one from the Alexandria database"}, "ground_state": {"method": "r²SCAN", "program": "dft", "energy_above_hull_meV_per_atom": 27, "magnetic_order": "none"}, "notes_on_the_results": {"notes": ["Every transition is moved up by 1.71 eV, which makes the least direct gap 4.92 eV, as in HSE06. That is also its band gap.", "The transition across r²SCAN's least direct gap, at the zone-boundary point k = (1, 0, 0), is forbidden or nearly so: its Kane energy 2|p|²/m is under 0.01 eV. No transition at that point up to 3.0 eV higher has a mean Kane energy of 1 eV.", "Some polarisation reaches 1 per μm at 4.93 eV, and at 5.03 eV all of them do, a spread of 0.10 eV. The first polarisation lies at 3° from a and the last along b, 90° apart.", "Up to 12 eV, the mean ε₂, smoothed by 0.1 eV, has peaks of 5.2 at 5.2 eV, 3.2 at 5.6 eV, 0.24 at 9.4 eV and 9.6 at 11.8 eV.", "The mean indices, the absorption, its onsets and the efficiency are from n and k averaged over the three principal polarisations, whose permittivities are the eigenvalues of the complex tensor. The electronic permittivity is the mean of those eigenvalues in the static limit, and so needn't be the mean index squared.", "At photon energies where a polarisation has a negative ε₁ and an ε₂ under 0.05, it reflects light and hardly absorbs it, so its k counts as zero in the absorption, the onsets and the efficiency.", "The remaining notes are on the crystal's structure and ground state.", "Another structure of this formula, one from Alexandria in space group P-1, lies 7 meV per atom below the crystal."]}, "run_times": {"this_property": ["HSE06 single point with band energies (8 atoms, 48 k-points, bands at 4 k-points): 7 s on 16 vCPUs (Intel Xeon).", "r²SCAN single point with independent-particle optics (8 atoms, 135 k-points, 52 bands, k·p interpolation between the k-points): 33 s on 4 vCPUs (Intel Xeon).", "r²SCAN single point with independent-particle optics (8 atoms, 135 k-points, 1 k-point for the optics, 14 empty bands): 13 s on 4 vCPUs (Intel Xeon).", "Together these used 4.9 vCPU-minutes."]}}